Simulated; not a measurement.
{"formula": "Ca2MgGaN", "space_group": "P4/mmm", "property": "electric field gradients and quadrupole couplings", "method": {"name": "r²SCAN", "program": "dft", "known_error": "These runs use the DFT code's usual PAW data, as the ground state did."}, "notes": ["The gradients are for atoms at rest. Vzz is the tensor's principal value of largest size. A coupling is the size of eQVzz/h, for the isotope's tabulated quadrupole moment Q (Stone, IAEA, INDC(NDS)-0833, 2021).", "The gradients are those of the magnetic state, whose order, uneven filling of the orbitals or slight distortion can give a site a gradient or an asymmetry that the structure's symmetry forbids. Where it makes a site's atoms differ, the largest is given. An NQR line leaves out the hyperfine field of that order, which would split it."], "caution": "Some of these results are doubtful; see the notes after them.", "structure": {"cell": {"a": 4.931, "c": 4.172}, "sites": [["Ca", "2e", 0, 0.5, 0.5], ["Mg", "1a", 0, 0, 0], ["Ga", "1c", 0.5, 0.5, 0], ["N", "1b", 0, 0, 0.5]], "relaxed_in": "r²SCAN", "starting_structure": "a calculated one from the Alexandria database"}, "values": {"sites": {"Ca": {"Vzz_1e21_V_per_m2": -7.04, "asymmetry": 0.2, "isotope": "43Ca", "quadrupole_coupling_size_MHz": 6.94, "highest_NQR_line_MHz": 1.48}, "Mg": {"Vzz_1e21_V_per_m2": -5.45, "asymmetry": 0.0, "isotope": "25Mg", "quadrupole_coupling_size_MHz": 26.2, "highest_NQR_line_MHz": 7.87}, "Ga": {"Vzz_1e21_V_per_m2": 4.69, "asymmetry": 0.0, "Vzz_axis": "along c", "isotope": "69Ga", "quadrupole_coupling_size_MHz": 19.4, "highest_NQR_line_MHz": 9.69}, "N": {"Vzz_1e21_V_per_m2": 2.39, "asymmetry": 0.0, "isotope": "14N", "quadrupole_coupling_size_MHz": 1.18, "highest_NQR_line_MHz": 0.885}}}, "ground_state": {"method": "r²SCAN", "program": "dft", "energy_above_hull_meV_per_atom": 101, "magnetic_order": "antiferromagnetic"}, "notes_on_the_results": {"notes": ["At Ca, Mg and N, a coarser mesh of k-points may change the gradient by up to a quarter, or by 0.04 × 10²¹ V/m² where it is small.", "The remaining notes are on the crystal's structure and ground state.", "Only some starts reach its moments, and DFT often gives such a metal moments that the real one lacks, so this one's may not be real."]}, "run_times": {"this_property": ["r²SCAN single point with electric field gradients (10 atoms, 1,960 k-points, spin-polarised): 37 s on 16 vCPUs (Intel Xeon).", "r²SCAN single point with electric field gradients on a coarser k-mesh as a check (10 atoms, 968 k-points, spin-polarised): 43 s on 4 vCPUs (Intel Xeon).", "Together these used 13 vCPU-minutes."]}}